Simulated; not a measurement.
{"defect": "N in place of O", "place": "2.1 Å from the electrode's outer plane at interface 1", "stack": "monoclinic HfO₂(001) between TaN(001) electrodes", "series": ["N in place of O, in a stack of monoclinic HfO₂(001) between TaN(001) electrodes, by its depth", "Impurities in place of O at interface 1, in a stack of monoclinic HfO₂(001) between TaN(001) electrodes, by the element", "N in place of O at the interface, for monoclinic HfO₂ between electrodes, by the electrode"], "model": "The clean cell has 310 atoms and an area of 132 Å², with sides of 11.5 and 11.6 Å. It repeats the electrode and the oxide with no vacuum, so it's a shorted capacitor with two interfaces, whose outer planes of metal are 19.0 Å apart. The electrode is 5 atomic planes of stoichiometric rock-salt TaN(001). It's strained by +3.4% and +2.0% in the plane, to fit the oxide, which has r²SCAN's lattice. The oxide has its exact formula, with no further oxygen for the electrode. From interface 1 to 2, its planes of 10 cations have 12, 18, 20, 20, 20, 19 and 11 O atoms before, between and after them. The electrode has drawn O outwards, so that the oxide's outer layers are rebuilt and have O vacancies of their own. The learned potential PET-MAD annealed its faces from 2200 K, with springs that kept the electrode whole and the layers from mixing. r²SCAN took the lowest of 2 such stacks, tried 28 local disturbances on it (none of the last round lowered it by over 0.06 eV), and relaxed its atoms and period. It is one model, and a real interface has many structures. ", "method": "Plane-wave PAW DFT, with waves that fade out about a cutoff of 510 eV and end at 561, a shifted 2×2×1 k-mesh and 0.2 eV of Gaussian smearing, extrapolated to none. The meta-GGA r²SCAN relaxed all the atoms. The screened hybrid HSE06, the meta-GGA LAK and the GGA PBEsol are single points on its structures. Each functional's last run had a search for lower electronic states, and a free spin unless a note says otherwise. A hybrid gives the oxide the widest gap of these, and is the least suited to the metal. The learned potential PET-MAD relaxed 14 starts at this site. r²SCAN relaxed 3 of the resulting forms. Before r²SCAN's lowest form was chosen, another learned potential relaxed 64 distortions of the best so far, and r²SCAN relaxed 3 of the new forms that it gave. The lattice is the clean stack's. Every formation energy includes r²SCAN's step to a 4×4×1 mesh, which is −0.02 eV. The oxide's band edges are its bulk's in the same functional, lined up by the potential at its inner atoms. The cell is neutral, so any charge on the defect comes from the electrodes, whose Fermi level sets it. Every value is for this cell's 7.5 × 10¹³ defects per cm², with no correction to a lone defect. Inside the oxide that density favours smaller charges, lowers a positive defect's levels and raises a negative one's. No value has vibrations or temperature.", "known_errors": "Against 10 measured barriers for electrons, in stacks with stoichiometric interfaces, HSE06 was 1.34 eV off on average (42% of their size), mostly too low. That failed our check, as it did no better between like cases than predicting no change. Against 8 measured barriers for electrons, in stacks with oxidised interfaces, HSE06 was 0.80 eV off on average (25% of their size), mostly too low. That failed our check, as it did no better between like cases than predicting no change. A defect's shift of the barrier had the measured sign in 9 of 9 cases in HSE06, as a median over sites, though 7 of those medians were under 0.1 eV. No formation energy or size of a shift was checked. Where this model's barriers differ from a real gate's, a defect inside the oxide can take another charge there, and its energy differs by about its charge times that. In r²SCAN, doubling the cell's area (at one k-point) lowered the formation energies of charged defects inside the oxide by 0.07 to 0.21 eV in HfO₂ (four cases, averaging 3.5% of their mean size) and by 0.4 to 0.5 eV in SiO₂ (three, 23%). It moved two in amorphous Al₂O₃ by −0.1 and +0.7 eV, the second of which had rebuilt the small cell's glass, and two at an interface by up to 0.06 eV. A harder search, from other random starts, agreed within 0.02 eV in 22 of 23 sampled cases, and lowered one O vacancy in a glass by 1.4 eV (23%). Both used only PET-MAD. Further starts from another learned potential lowered 5 of 50 cases by over 0.1 eV, by a median of 0.4 eV (19%) and up to 4.8, and the method says whether this case had those. No search annealed, so a lower form can still be missed, above all in a glass.", "notes": ["In r²SCAN the bonding also changed over 5 Å from the defect (Hf149–O169), which is particular to this model, and the bands' shifts include that dipole.", "The clean oxide has filled states of its own in its gap, 0.5 eV under the Fermi level in r²SCAN."], "conventions": "A formation energy exchanges atoms with N₂ molecules and O₂ molecules. Edges and peaks count from the Fermi level, and the near atoms' places from the defect, with z rising through the oxide from interface 1 to 2. The barrier runs from the Fermi level to the oxide's conduction edge. The bands' shift fades towards a far electrode because the two are shorted. The barrier's shift follows that of the bands back to the nearer interface, and a positive one raises the electrode's effective work function. A peak is one in the density of Kohn–Sham states on the oxide's atoms near the defect, between −5 and +2.8 eV, and isn't a charge transition level. An orbital of both spins that lay wholly on those atoms would count as two states.", "the_site_in_the_clean_stack_in_r²SCAN": [{"atom": "O132", "bonds_angstrom": ["Hf 2.00", "Hf 2.06", "Ta 2.14"], "bader_charge": -1.36}], "formation_energy_eV": {"HSE06": 2.4, "LAK": 2.58, "r²SCAN": 2.41, "PBEsol": 2.34}, "shift_of_that_barrier_eV": {"HSE06": -0.33, "LAK": -0.29, "r²SCAN": -0.29, "PBEsol": -0.25}, "agreement_of_the_functionals": {"formation_energy": "the same sign in all, with a spread of 0.24 eV, or 10% of its mean size", "shift_of_the_barrier": "the same sign in all, with a spread of 0.08 eV, or 28% of its mean size"}, "relaxed_structure": {"r²SCAN": {"bonds_angstrom": {"N311": {"Ta129": 1.98, "Hf147": 2.12, "Hf142": 2.15, "Hf144": 2.43}}, "new_bonds_between_host_atoms_angstrom": {"Hf144–O168": 2.83}, "broken_bonds_angstrom": {"Hf149–O169": 3.02}, "largest_move_of_a_host_atom_angstrom": {"within 5 Å": 0.51, "beyond": 0.52}, "near_atoms_angstrom": {"N311": [0.0, 0.0, 0.0], "Ta129": [0.27, -0.15, -1.96], "Hf147": [0.62, 1.7, 1.11], "Hf142": [1.56, -1.29, 0.71], "Hf144": [-2.41, 0.05, 0.3], "O153": [-1.33, 1.49, 1.56], "O162": [1.17, 0.06, 2.42], "O138": [-2.07, -1.97, -0.19], "N127": [0.08, -2.2, -2.09], "N122": [-0.88, 2.14, -2.01], "N121": [1.98, 0.94, -2.17], "O157": [0.37, -2.49, 1.98], "N111": [-2.75, -0.3, -1.99], "O137": [1.33, 3.19, -0.09], "O168": [-1.85, -1.5, 2.59], "Hf148": [-1.36, -3.23, 1.12], "O136": [2.3, -2.93, -0.06]}}}, "other_minima_without_the_electronic_search": {"r²SCAN": [{"eV_higher": 0.1, "bonded_to": "two Hf and one Ta"}, {"eV_higher": 0.21, "bonded_to": "two Hf and one Ta"}, {"eV_higher": 0.28, "bonded_to": "two Hf and one Ta"}, {"eV_higher": 0.33, "bonded_to": "three Hf and one Ta"}]}, "electrons": {"HSE06": {"oxide_edges_nearest_the_defect_in_the_clean_stack_eV": {"valence": -4.72}, "those_edges_as_the_layer_of_defects_shifts_them_eV": {"valence": -4.91, "conduction": 0.77}, "peaks_that_it_adds_in_that_gap": [{"eV": -4.42, "state": "filled", "states_on_the_near_atoms": 1.9, "mostly_on": ["N311", "O153"]}], "bader_electrons_gained_by_the_electrode": 0.4, "bader_charges": {"N311": -1.78, "Ta129": 2.09, "Hf147": 2.66, "Hf142": 2.42, "Hf144": 2.63}, "their_changes_from_the_clean_stack": {"Ta129": -0.1, "Hf147": -0.06, "Hf142": -0.21, "Hf144": 0.11}, "spin_on_the_near_atoms_muB": 0.0, "shift_of_the_oxide's_bands_eV_by_distance_from_that_interface": {"4 Å": -0.22, "7 Å": -0.23, "10 Å": -0.16, "12 Å": -0.11, "15 Å": -0.07}}, "LAK": {"oxide_edges_nearest_the_defect_in_the_clean_stack_eV": {"valence": -4.11, "conduction": 0.7}, "those_edges_as_the_layer_of_defects_shifts_them_eV": {"valence": -4.26, "conduction": 0.54}, "peaks_that_it_adds_in_that_gap": [{"eV": -3.9, "state": "filled", "states_on_the_near_atoms": 1.8, "mostly_on": ["N311", "O153"]}], "bader_electrons_gained_by_the_electrode": 0.39, "bader_charges": {"N311": -1.8, "Ta129": 2.13, "Hf147": 2.66, "Hf142": 2.43, "Hf144": 2.63}, "their_changes_from_the_clean_stack": {"Ta129": -0.1, "Hf147": -0.06, "Hf142": -0.2, "Hf144": 0.12}, "spin_on_the_near_atoms_muB": 0.0, "shift_of_the_oxide's_bands_eV_by_distance_from_that_interface": {"4 Å": -0.19, "7 Å": -0.2, "10 Å": -0.14, "12 Å": -0.09, "15 Å": -0.06}}, "r²SCAN": {"oxide_edges_nearest_the_defect_in_the_clean_stack_eV": {"valence": -3.93}, "those_edges_as_the_layer_of_defects_shifts_them_eV": {"valence": -4.09, "conduction": 0.49}, "peaks_that_it_adds_in_that_gap": [{"eV": -3.73, "state": "filled", "states_on_the_near_atoms": 1.8, "mostly_on": ["N311", "O153"]}], "bader_electrons_gained_by_the_electrode": 0.38, "bader_charges": {"N311": -1.75, "Ta129": 2.05, "Hf147": 2.61, "Hf142": 2.37, "Hf144": 2.58}, "their_changes_from_the_clean_stack": {"Ta129": -0.09, "Hf147": -0.06, "Hf142": -0.21, "Hf144": 0.12}, "spin_on_the_near_atoms_muB": 0.0, "shift_of_the_oxide's_bands_eV_by_distance_from_that_interface": {"4 Å": -0.19, "7 Å": -0.2, "10 Å": -0.13, "12 Å": -0.09, "15 Å": -0.06}}, "PBEsol": {"oxide_edges_nearest_the_defect_in_the_clean_stack_eV": {"valence": -3.5}, "those_edges_as_the_layer_of_defects_shifts_them_eV": {"valence": -3.64, "conduction": 0.34}, "peaks_that_it_adds_in_that_gap": [{"eV": -3.37, "state": "filled", "states_on_the_near_atoms": 1.7, "mostly_on": ["N311", "O153"]}], "bader_electrons_gained_by_the_electrode": 0.36, "bader_charges": {"N311": -1.67, "Ta129": 1.93, "Hf147": 2.49, "Hf142": 2.27, "Hf144": 2.45}, "their_changes_from_the_clean_stack": {"Ta129": -0.09, "Hf147": -0.07, "Hf142": -0.2, "Hf144": 0.11}, "spin_on_the_near_atoms_muB": 0.0, "shift_of_the_oxide's_bands_eV_by_distance_from_that_interface": {"4 Å": -0.15, "7 Å": -0.16, "10 Å": -0.11, "12 Å": -0.07, "15 Å": -0.05}}}, "run_times": ["search of the defect's forms with the learned potential PET-MAD (310 atoms): 208 s on 16 vCPUs (Intel Xeon).", "relaxation with r²SCAN (310 atoms): 14 s on one H200.", "single point with r²SCAN, 4 runs (310 atoms): 575 to 2,661 s each on 32 vCPUs (AMD EPYC, Intel Xeon).", "relaxation with r²SCAN, 7 runs (310 atoms): 384 to 765 s each on 32 vCPUs (AMD EPYC, Intel Xeon).", "relaxations with a learned potential, and not DFT (310 atoms): 16 s on one shared H100.", "single point with HSE06, 2 runs (310 atoms): 318 to 433 s each on one H200.", "single point with LAK, 2 runs (310 atoms): 2,741 to 5,093 s each on 32 vCPUs (AMD EPYC, Intel Xeon).", "single point with PBEsol, 2 runs (310 atoms): 1,035 to 1,333 s each on 32 vCPUs (AMD EPYC)."]}